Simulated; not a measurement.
{"series": "Ni(CO)4*, on the clean faces of conductors", "what_changes": "the face", "about": "These values are gathered from the members' own records, and the series may have further members that aren't given here. A pair of members is compared in the methods that have both. The methods disagree on it if two put it in opposite orders, each by more than any stated margin, and it's otherwise too close to tell if one is within that margin. Signs are counted likewise. A percentage is null where the mean size is within the margin. Agreement between methods doesn't show that they're right.", "quantities": [{"quantity": "the energy of Ni(CO)4(g) → Ni(CO)4*, in eV", "methods_and_checks": ["Plane-wave PAW DFT. rev-vdW-DF2 made the structures and vibrations, from starts that learned potentials proposed, and r²SCAN+rVV10, optB88-vdW and RPBE are single points on those structures. optB88-vdW is close kin to rev-vdW-DF2, so their agreement shows little, and RPBE has no dispersion, so it binds large fragments too weakly. A star marks what is adsorbed. Each fragment is alone in its cell on a clean face, where a film that grows is crowded and rough. Energies are electronic, with no zero-point energy unless they say so. Against 9 binding energies of H, O and small molecules on Ru, Rh and Ir, derived from measurements, the mean absolute error was 0.33 eV (29% of the mean size) in rev-vdW-DF2, 0.49 (43%) in r²SCAN+rVV10, 0.33 (29%) in optB88-vdW and 0.29 (25%) in RPBE. In rev-vdW-DF2, all of them were too strong. RPBE's error is mostly that of NH₃ and two alkanes, which it binds too weakly or not at all. In rev-vdW-DF2, 7 differences between them of over 0.2 eV (0.61 on average) were 25% off, and 100% had the right sign. So rev-vdW-DF2 missed our pass mark (0.2 eV and 25%, with differences under 50% off and 85% right in sign). Trends between faces are barely tested. No measured case had a halogen, a precursor or a large ligand, or was on Mo or a compound. In all 26 whole reactions that were checked against tabulated enthalpies (of metal halides, carbonyls and RuO₄), all four methods put the way from the gaseous precursor to the film too far uphill, by a mean 1.6 to 1.9 eV a molecule (47% to 57% of the mean size). Their spread doesn't show this error, and how it's shared among the steps is unknown."], "members": [{"member": "Ni(111)", "note": "In DFT 1 of its 3 starts didn't stay whole, and the lowest of those became Ni(CO)3* + CO*, so this minimum may be a high and short-lived one, whose energy is no guide to how strongly the face binds it.", "rev-vdW-DF2": -2.75, "r²SCAN+rVV10": -3.07, "optB88-vdW": -2.69, "RPBE": -1.13}, {"member": "NiAl(100)", "note": "In DFT 2 of its 5 starts didn't stay whole, and the lowest of those became Ni(CO)2* + 2 CO*, so this minimum may be a high and short-lived one, whose energy is no guide to how strongly the face binds it.", "rev-vdW-DF2": -2.13, "r²SCAN+rVV10": -2.44, "optB88-vdW": -2.21, "RPBE": -0.58}, {"member": "NiAl(110)", "rev-vdW-DF2": -1.73, "r²SCAN+rVV10": -2.12, "optB88-vdW": -1.66, "RPBE": -0.4}, {"member": "NiSi(010)", "rev-vdW-DF2": -1.56, "r²SCAN+rVV10": -1.94, "optB88-vdW": -1.48, "RPBE": 0.01}, {"member": "NiSi(111)", "note": "In DFT 2 of its 5 starts didn't stay whole, and the lowest of those became Ni(CO)3* + CO*, so this minimum may be a high and short-lived one, whose energy is no guide to how strongly the face binds it.", "rev-vdW-DF2": -1.15, "r²SCAN+rVV10": -1.47, "optB88-vdW": -1.08, "RPBE": 0.5}, {"member": "NiSi₂(111)", "rev-vdW-DF2": -0.37, "r²SCAN+rVV10": -0.43, "optB88-vdW": -0.5, "RPBE": 0.2}, {"member": "Ni₂Al₃(10-11)", "rev-vdW-DF2": -2.14, "r²SCAN+rVV10": -2.46, "optB88-vdW": -2.34, "RPBE": -0.37}, {"member": "δ-Ni₂Si(100)", "note": "In DFT 2 of its 5 starts didn't stay whole, and the lowest of those became Ni(CO)3* + CO*, so this minimum may be a high and short-lived one, whose energy is no guide to how strongly the face binds it.", "rev-vdW-DF2": -2.02, "r²SCAN+rVV10": -2.21, "optB88-vdW": -2.09, "RPBE": -0.99}], "agreement": {"margin": 0.05, "all methods but RPBE": {"on_each_member's_sign": {"agree": 8, "disagree": 0}, "on_each_pair's_order": {"agree": 27, "disagree": 0, "too_close_to_tell": 1}}, "all methods": {"on_each_member's_sign": {"agree": 5, "disagree": 2, "too_close_to_tell": 1}, "on_each_pair's_order": {"agree": 23, "disagree": 4, "too_close_to_tell": 1}}, "r²SCAN+rVV10 against rev-vdW-DF2": {"on_each_member's_sign": {"agree": 8, "disagree": 0}, "on_each_pair's_order": {"agree": 27, "disagree": 0, "too_close_to_tell": 1}, "mean_difference": -0.286, "mean_absolute_difference_as_percent_of_the_mean_size": 16.5, "mean_absolute_difference_in_changes_between_members_as_percent_of_their_mean_size": 13.9}, "optB88-vdW against rev-vdW-DF2": {"on_each_member's_sign": {"agree": 8, "disagree": 0}, "on_each_pair's_order": {"agree": 27, "disagree": 0, "too_close_to_tell": 1}, "mean_difference": -0.025, "mean_absolute_difference_as_percent_of_the_mean_size": 5.5, "mean_absolute_difference_in_changes_between_members_as_percent_of_their_mean_size": 15.0}, "RPBE against rev-vdW-DF2": {"on_each_member's_sign": {"agree": 5, "disagree": 2, "too_close_to_tell": 1}, "on_each_pair's_order": {"agree": 23, "disagree": 3, "too_close_to_tell": 2}, "mean_difference": 1.39, "mean_absolute_difference_as_percent_of_the_mean_size": 80.1, "mean_absolute_difference_in_changes_between_members_as_percent_of_their_mean_size": 52.5}}}]}